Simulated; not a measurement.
{"material": "amorphous As₃₉Ge₃₀Se₃₁", "nominal_atomic_percent": {"As": 39.0, "Ge": 30.0, "Se": 31.0}, "how_its_cells_were_made": "A learned potential (a NEP) cooled 6 melts of about 100 atoms (starting temperature 1200 K) at 0.7 K/ps, under 0.3 GPa, and another, PET-MAD, annealed them. VASP, in r²SCAN+rVV10 without spin, then relaxed each glass's atoms and volume at 0 K. The melts were cooled under a load, which was chosen to bring six trial glasses near their measured densities. So fast a quench leaves more disorder than a real glass has, and the composition may really crystallise or unmix.", "cell": "Number 3 of 6. One cell's values scatter about the glass's.", "atoms_in_the_cell": {"As": 38, "Ge": 29, "Se": 30}, "structure": {"method": "A learned potential's quench, last relaxed in r²SCAN+rVV10 by our DFT code.", "cubic_cell_side_angstrom": 13.656, "positions_angstrom": {"As": [[5.72, 3.15, 10.67], [7.07, 7.12, 6.63], [12.4, 12.25, 6.46], [5.58, 1.46, 3.56], [5.26, 9.53, 8.57], [0.04, 11.79, 0.42], [10.19, 4.11, 0.79], [2.13, 3.07, 7.27], [4.65, 8.11, 2.15], [5.74, 3.44, 2.12], [9.38, 9.44, 6.27], [4.3, 12.66, 10.5], [13.23, 6.06, 0.21], [5.04, 0.77, 13.26], [11.62, 10.11, 5.51], [3.73, 6.53, 3.83], [12.8, 9.2, 11.16], [10.02, 1.44, 7.67], [11.25, 6.93, 3.58], [9.44, 1.87, 11.17], [10.67, 12.81, 8.18], [7.62, 12.5, 2.17], [12.03, 0.03, 4.46], [11.76, 6.95, 7.46], [10.51, 2.05, 2.16], [12.12, 9.92, 13.51], [5.12, 5.79, 7.32], [2.14, 2.08, 1.97], [8.8, 9.24, 1.87], [7.33, 10.82, 9.02], [6.63, 13.05, 9.79], [7.66, 6.36, 4.35], [2.05, 11.18, 12.74], [13.62, 7.19, 4.29], [3.2, 1.29, 4.03], [3.93, 2.87, 0.52], [13.32, 8.53, 6.39], [7.8, 3.59, 12.09]], "Ge": [[5.42, 0.52, 7.96], [7.82, 10.91, 0.36], [11.29, 3.13, 12.3], [5.49, 4.94, 4.87], [6.87, 8.38, 3.19], [3.76, 11.4, 8.44], [9.05, 6.73, 9.82], [0.19, 8.4, 0.7], [11.55, 9.88, 2.87], [5.44, 8.87, 6.22], [6.76, 7.74, 12.98], [12.45, 4.24, 5.81], [12.42, 13.39, 12.65], [9.86, 0.94, 5.32], [2.03, 4.86, 11.41], [10.34, 5.67, 5.6], [12.56, 3.54, 10.01], [12.05, 5.06, 2.19], [9.9, 13.59, 12.71], [6.48, 4.11, 8.48], [2.52, 0.02, 0.59], [10.1, 8.47, 8.4], [6.97, 2.23, 0.28], [5.4, 13.41, 1.82], [12.22, 2.52, 7.64], [8.73, 11.66, 7.13], [12.63, 5.96, 9.64], [0.69, 11.08, 10.69], [8.74, 0.71, 1.06]], "Se": [[1.51, 10.6, 8.49], [4.37, 5.17, 10.99], [9.1, 11.45, 12.08], [3.61, 1.07, 9.48], [5.11, 6.44, 0.43], [9.14, 2.85, 4.05], [2.2, 8.79, 13.16], [4.24, 12.71, 6.48], [2.85, 3.46, 5.01], [3.26, 8.19, 5.51], [1.74, 5.1, 0.16], [13.29, 13.23, 10.44], [5.85, 9.95, 13.11], [12.94, 1.86, 13.54], [8.9, 7.42, 0.33], [0.5, 1.21, 7.14], [6.31, 10.31, 4.55], [6.47, 2.31, 6.86], [8.04, 13.03, 5.33], [13.2, 3.48, 3.61], [8.89, 4.64, 8.66], [6.87, 7.15, 10.66], [1.13, 2.86, 10.53], [3.5, 12.02, 2.14], [11.18, 12.32, 2.68], [1.14, 6.78, 10.3], [0.78, 5.06, 7.01], [11.24, 10.19, 9.63], [10.86, 6.49, 11.34], [0.6, 9.2, 3.0]]}}, "density": {"method": "The volume that VASP's r²SCAN+rVV10 gave after the learned potential's quench.", "known_error": "It was about 4% under the measured density in 32 chalcogenide glasses and films.", "g_per_cm3": 4.77}, "thermal_conductivity": {"method": "Calculated by the harmonic theory of Allen and Feldman, in r²SCAN+rVV10 without spin, by our plane-wave PAW DFT code. That relaxed the cell's atoms again at its volume, to 0.003 eV/Å, and found its force constants by perturbation theory, at 300 eV and Γ. They were interpolated to 4×4×4 wavevectors. The long-ranged forces of the Born charges are left out in this cell, where the filled and empty levels at that k-point, which may be a defect's, lie within 0.5 eV, and the levels there are smeared by 0.05 eV. A mode's diffusivity sums its couplings to the others by the heat flux, and we gave that sum's delta function a Gaussian's standard deviation of 0.49 meV, which is four spacings of the lower half of the modes. The modes have Bose–Einstein statistics, and the structure is frozen at every temperature. Anharmonicity, the long free paths of sound waves, any electrons' heat and a film's interfaces are left out.", "known_error": "It usually reads low, and it failed its check on changes. For about 35 chalcogenide glasses and films at room temperature, it gave a median of about 0.75 of the measured value, and 0.6 to 1.15 for eight in ten. Most bulk selenides read about 0.7, as did Ge₂Sb₂Te₅, the best-measured film, while one laboratory's films and two Te-rich glasses mostly read high. It followed the changes among bulk Ge–Ga–Se glasses, but among like tellurides it did worse than assuming none. Other temperatures are unchecked, and many such glasses soften or crystallise below 600 K.", "cautions": ["Some of these results are doubtful; see the notes after them."], "at_300_k_w_per_m_k": 0.186, "along_x_y_and_z_at_300_k_w_per_m_k": [0.176, 0.19, 0.191], "by_temperature_w_per_m_k": {"100 K": 0.165, "150 K": 0.177, "200 K": 0.182, "250 K": 0.184, "300 K": 0.186, "400 K": 0.187, "500 K": 0.188, "600 K": 0.189}, "notes_on_the_results": {"cautions": ["In this cell, some interpolated modes away from Γ are imaginary, and are left out."]}}, "run_times": ["r²SCAN+rVV10 relaxation, perturbation theory and Allen–Feldman sums in our DFT code (97 atoms): 729 s on 16 vCPUs (AMD EPYC)."]}